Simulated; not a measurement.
{"formula": "CsK2HgCl5", "space_group": "Immm", "property": "orbital make-up of the electronic states", "method": {"name": "r²SCAN+rVV10, with Löwdin's projections of the states", "program": "our DFT code", "known_error": "In our tests on 61 crystals, our DFT code and VASP agreed within 0.05 eV on a centre and 1 point on a share nine times in ten, but another choice of orbitals often changes a share by 10 to 60% of itself, and typically moves a centre by 0.1 eV, or by 0.3 for an early metal's d and 0.7 for a metal's p."}, "notes": ["Our DFT code projects the states on free atoms' orbitals, made orthogonal by Löwdin's method, and our own script averages over energy, so counts and shares are approximate.", "A shell's centre is the mean energy of the middle 80% of its filled states, over all its element's atoms, and its marks are the means around their 10% and 90% points. Its count includes its share of the bonds, so a formally empty shell has one too.", "Energies are from the valence-band top, and states are counted down to −17 eV. A shell may have gaps between its marks, so its centre is a mean and needn't be a level. Weight in a distant band can pull a mark far out, and the centre too.", "The shares of the highest filled and the lowest empty state are means over any states that are degenerate with them. Those within 0.3 eV can differ, since a flatter band nearby can outweigh that state.", "The empty d shell of Cs isn't projected on, so the other atoms' shares take in part of that weight.", "These states are calculated without spin–orbit coupling, which would split Cs 5p and Hg 5d.", "The remaining notes are on the crystal's structure and ground state.", "The gap of a halide in r²SCAN+rVV10 is typically 25 to 35% too narrow, by our tests."], "caution": "Some of these results are doubtful; see the notes after them.", "structure": {"cell": {"a": 5.122, "b": 7.439, "c": 14.842}, "sites": [["Cs", "2a", 0, 0, 0], ["K", "4j", 0.5, 0, 0.295], ["Hg", "2c", 0.5, 0.5, 0], ["Cl", "2d", 0.5, 0, 0.5], ["Cl", "8l", 0, 0.2457, 0.3673]], "relaxed_in": "r²SCAN+rVV10", "starting_structure": "a calculated one from the Alexandria database"}, "values": {"filled_shells": {"Cs 5p": {"electrons_per_atom": 6.0, "centre_eV": -6.78, "lower_mark_eV": -6.8, "upper_mark_eV": -6.7}, "K 3p": {"electrons_per_atom": 6.0, "centre_eV": -11.95, "lower_mark_eV": -12.0, "upper_mark_eV": -11.9}, "Hg 5d": {"electrons_per_atom": 10.0, "centre_eV": -5.42, "lower_mark_eV": -6.0, "upper_mark_eV": -3.5}, "Cl 3p": {"electrons_per_atom": 5.7, "centre_eV": -1.56, "lower_mark_eV": -3.5, "upper_mark_eV": -0.7}}, "shares_within_0.3_eV_of_the_valence_band_top_percent": {"Cl 3p": 82, "Hg 5d": 16, "the rest": 2}, "shares_within_0.3_eV_of_the_conduction_band_bottom_percent": {"Cl 3p": 31, "Hg 5d": 1, "the rest": 68}, "shares_of_the_highest_filled_state_percent": {"Cl 3p": 80, "Hg 5d": 19, "the rest": 2}, "shares_of_the_lowest_empty_state_percent": {"Cl 3p": 27, "Hg 5d": 1, "the rest": 72}}, "ground_state": {"method": "r²SCAN+rVV10", "program": "our DFT code", "energy_above_hull_meV_per_atom": 26, "magnetic_order": "none"}, "notes_on_the_results": {"notes": ["The highest energy at which Cs 5p holds most of the states is −6.66 eV, with no empty range between that and the next filled states. The highest energy at which K 3p holds most of the states is −11.86 eV, and the next band begins 4.95 eV above that.", "The rest of the states lies in shells that aren't named, such as most elements' outer s, or in no orbital, as between the atoms. At the conduction-band bottom it is so large that the named shells are a poor description. Most metals' empty p shells aren't projected on, so their neighbours' counts and shares take in part of that weight."]}, "run_times": {"this_property": ["Our DFT code, r²SCAN+rVV10 single point with density of states (9 atoms, 5×5×5 k-mesh, 12×12×12 k-mesh for the density of states): 39 s on 16 vCPUs (Intel Xeon)."]}}